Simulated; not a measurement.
{"formula": "Mg2Pt5Ge", "space_group": "Pbam", "property": "relaxed structure and formation energy", "method": {"name": "r²SCAN", "program": "our DFT code", "known_error": "On alloys and other crystals with few anions or none in our tests, it missed measured formation enthalpies by 0.05 eV per atom and volumes by 1.5% on average. Its competing phases and elements may have used any of our builds. Put on one zero, their energies agreed within 0.13 meV per atom in nine of ten, but about one magnetic run in fifty ended in another state."}, "notes": ["A learned potential took the relaxation's first steps, and DFT finished it. No distortion of lower symmetry was looked for, except any that an order of spins or orbitals brings, so the crystal may be unstable against one.", "The values with spin–orbit coupling rest on a further run, with no atom moved. All the others leave it out. In our tests on six compounds, our DFT code and VASP differed by 0.01 eV per atom on average in the coupling's effect on the formation energy.", "The hull is built from a list of measured and predicted phases of these elements, in the same method. Most of those were relaxed by a learned potential and then loosely by DFT, which in a few left the potential's cell as it was.", "In our tests the cohesive energies of 22 transition metals missed by 0.4 eV per atom on average, and a compound carries its elements' errors in proportion.", "The states at the Fermi level are averaged over about 0.1 eV.", "A label such as Pt1 counts that element's sites, in the structure's order.", "The formation energy is relative to hcp Mg, fcc Pt and diamond Ge.", "Our list of phases has no other structure of this formula, so none was compared."], "structure": {"cell": {"a": 5.531, "b": 10.789, "c": 4.028}, "sites": [["Mg", "4g", 0.1864, 0.1404, 0], ["Pt", "2b", 0, 0, 0.5], ["Pt", "4g", 0.1995, 0.3923, 0], ["Pt", "4h", 0.0553, 0.7416, 0.5], ["Ge", "2d", 0, 0.5, 0.5]], "relaxed_in": "r²SCAN", "before_relaxation": {"source": "a calculated one from the Alexandria database", "space_group": "Pbam", "cell": {"a": 5.564, "b": 10.852, "c": 4.088}, "sites": [["Mg", "4g", 0.1852, 0.1408, 0], ["Pt", "2b", 0, 0, 0.5], ["Pt", "4g", 0.1985, 0.3931, 0], ["Pt", "4h", 0.0564, 0.7415, 0.5], ["Ge", "2d", 0, 0.5, 0.5]]}}, "values": {"formation_energy_eV_per_atom": -0.741, "energy_above_hull_meV_per_atom": 0, "cohesive_energy_eV_per_atom": 5.2, "band_gap_eV": 0.0, "states_at_fermi_level_per_eV_per_atom": 0.12, "unenhanced_sommerfeld_coefficient_mJ_per_K2_per_mol_of_atoms": 0.28, "density_g_per_cm3": 15.15, "volume_Å3_per_atom": 15.02, "magnetic_order": "none", "formation_energy_with_spin_orbit_eV_per_atom": -0.702, "band_gap_with_spin_orbit_eV": 0.0, "states_at_fermi_level_with_spin_orbit_per_eV_per_atom": 0.13, "dimensions_of_bonding": 3, "is_polar": false, "nearest_neighbours_Å": {"Pt–Ge": 2.57, "Mg–Pt": 2.7}, "neighbours": {"Mg": "10 Pt at 2.70 to 2.86 Å and 2 Ge at 3.06 Å [cuboctahedron]", "Pt1": "4 Mg at 2.72 Å, 2 Ge at 2.77 Å and 6 Pt (2 at 2.80 and 4 at 2.86 Å) [cuboctahedron]", "Pt2": "2 Ge at 2.57 Å, 4 Mg (2 at 2.72, 1 at 2.75 and 1 at 2.86 Å) and 6 Pt (2 at 2.85, 2 at 2.86 and 2 at 2.92 Å)", "Pt3": "1 Ge at 2.62 Å, 4 Mg (2 at 2.70 and 2 at 2.73 Å) and 7 Pt at 2.77 to 2.92 Å", "Ge": "8 Pt (4 at 2.57, 2 at 2.62 and 2 at 2.77 Å) and 4 Mg at 3.06 Å [distorted cuboctahedron]"}, "shortest_distances_of_other_pairs_Å": {"Mg–Mg": 3.64}, "lowest_mixture_of_other_formulas": [{"formula": "MgPt7Ge2", "space_group": "I4/mmm", "share_of_atoms": 0.625, "formation_energy_eV_per_atom": -0.514, "structure_is_from": "Alexandria"}, {"formula": "MgPt", "space_group": "P4/mmm", "share_of_atoms": 0.375, "formation_energy_eV_per_atom": -0.912, "structure_is_by_analogy": true}], "energy_above_that_mixture_meV_per_atom": -77}, "notes_on_the_results": {"notes": ["The relaxed crystal is itself among the listed phases, one from Alexandria.", "No lower state came from starting with parallel spins.", "Its electrons could fill whole bands, but these overlap the next by at least 0.78 eV."]}, "run_times": {"relaxation_and_ground_state": ["The learned potential PET-MAD, first guess at the structure, which DFT may not use (16 atoms): 13 s on 4 vCPUs (AMD EPYC).", "Our DFT code, r²SCAN single point, 3 runs (16 atoms): from 16 s (140 k-points, light settings) to 31 s (140 k-points, spin-polarised, light settings) on 4 vCPUs, summing to 68 s.", "Our DFT code, r²SCAN single point, 2 runs (16 atoms): 10 s (378 k-points) and 13 s (140 k-points, spin-polarised, light settings) on 16 vCPUs (AMD EPYC).", "Our DFT code, r²SCAN relaxation (16 atoms, 180 k-points, 6 steps): 25 s on 4 vCPUs (AMD EPYC 9R45).", "Our DFT code, r²SCAN single point with band energies (16 atoms, 180 k-points, bands at 183 k-points): 22 s on 16 vCPUs (AMD EPYC).", "Our DFT code, r²SCAN single point with density of states (16 atoms, 108 k-points, 864-point k-mesh for the density of states): 28 s on 4 vCPUs (AMD EPYC 9R45).", "Our DFT code, r²SCAN+SOC single point with density of states (16 atoms, 108 k-points, 864-point k-mesh for the density of states): 2.7 min on 16 vCPUs (Intel Xeon).", "Together these used 64 vCPU-minutes."]}}